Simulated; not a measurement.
{"formula": "TlHoTe2", "space_group": "R-3m", "property": "relaxed structure and formation energy", "method": {"name": "r²SCAN+rVV10", "program": "our DFT code", "known_error": "On compounds with a large volume per atom in our tests, it missed measured formation enthalpies by 0.06 eV per atom and volumes by 1.7% on average. Its competing phases and elements may have used one too. Put on one zero, their energies agreed within 0.13 meV per atom in nine of ten, but about one magnetic run in fifty ended in another state."}, "notes": ["A learned potential took the relaxation's first steps, and DFT finished it. No distortion of lower symmetry was looked for, except any that an order of spins or orbitals brings, so the crystal may be unstable against one.", "The values with spin–orbit coupling rest on a further run, with no atom moved. All the others leave it out. In our tests on six compounds, our DFT code and VASP differed by 0.01 eV per atom on average in the coupling's effect on the formation energy.", "The hull is built from a list of measured and predicted phases of these elements, in the same method. Most of those were relaxed by a learned potential and then loosely by DFT, which in a few left the potential's cell as it was.", "Our list of phases has no other structure of this formula, so none was compared.", "Ho is calculated as trivalent, with its 4f electrons held in the core, so their moment and levels are left out. Its PAW file is pslibrary's, regenerated with an added f projector that was set by agreement with VASP.", "Without spin–orbit coupling, a narrow gap in r²SCAN+rVV10 of a compound of Sb, Te, Hg or Tl can be too wide as well as too narrow.", "With spin–orbit coupling a gap in r²SCAN+rVV10 is usually too narrow, so it needn't be nearer the real one than the gap without.", "Its values with spin–orbit coupling are our DFT code's without it, plus the changes that VASP finds in r²SCAN, since our DFT code can't add it with our PAW files that hold 4f electrons in the core."], "values": {"formation_energy_eV_per_atom": -1.223, "energy_above_hull_meV_per_atom": 0, "band_gap_eV": 0.74, "gap_is_direct": false, "least_direct_gap_eV": 1.64, "density_g_per_cm3": 7.7, "volume_Å3_per_atom": 33.67, "magnetic_order_without_4f_moments": "none", "formation_energy_with_spin_orbit_eV_per_atom": -1.185, "band_gap_with_spin_orbit_eV": 0.61, "least_direct_gap_with_spin_orbit_eV": 1.43, "dimensions_of_bonding": 3, "is_polar": false, "nearest_neighbours_Å": {"Ho–Te": 3.07, "Tl–Te": 3.43}, "neighbours": {"Tl": "6 Te at 3.43 Å [TlTe₆ octahedron, angles 79 to 101°]", "Ho": "6 Te at 3.07 Å [HoTe₆ octahedron]", "Te": "3 Ho at 3.07 Å and 3 Tl at 3.43 Å"}, "lowest_mixture_of_other_formulas": [{"formula": "Ho2Te3", "space_group": "Fddd", "share_of_atoms": 0.556, "formation_energy_eV_per_atom": -1.654, "structure_is_from": "the Materials Project"}, {"formula": "Tl9HoTe6", "space_group": "I4/m", "share_of_atoms": 0.444, "formation_energy_eV_per_atom": -0.567, "structure_is_by_analogy": true}], "energy_above_that_mixture_meV_per_atom": -52}, "measured": ["Measured: density 7.48 g/cm³ (α-NaFeO2 type, X-ray density)."], "structure": {"cell": {"a": 4.384, "c": 24.277}, "sites": [["Tl", "3a", 0, 0, 0], ["Ho", "3b", 0, 0, 0.5], ["Te", "6c", 0, 0, 0.238]], "relaxed_in": "r²SCAN+rVV10", "before_relaxation": {"source": "a calculated one from the Materials Project", "space_group": "R-3m", "cell": {"a": 4.432, "c": 24.403}, "sites": [["Tl", "3a", 0, 0, 0], ["Ho", "3b", 0, 0, 0.5], ["Te", "6c", 0, 0, 0.2373]]}}, "notes_on_the_results": {"notes": ["The formation energy is relative to hcp Tl, hcp Ho (with weak ferromagnetic 5d moments in r²SCAN+rVV10; another order or stacking of that metal may lie slightly lower) and trigonal Te.", "The relaxed crystal is itself among the listed phases, one from the Materials Project, and the Materials Project or the COD lists a sample in its space group.", "Formation energies here have false steps from one lanthanide to the next. The energy above the hull mostly cancels these steps. These calculations overstate the lanthanides' contraction. In our r²SCAN tests against measured cells, insulators' volumes were typically 2% too large with Pr or Nd and 1 to 2% too small with Dy to Tm, against 0.5% too large with Y, La or Lu.", "No moments survive from a start with parallel spins.", "The band gap is indirect, from the zone-boundary point k = (0, 0, 1.5) to a point near k = (0, 0.46, 1.5). The least direct gap lies at the zone-boundary point k = (0, 0, 1.5). Here k is in the reciprocal axes of the conventional cell.", "In VASP's r²SCAN, the gap with spin–orbit coupling is 0.66 eV, against 0.79 eV without it. Its band edges weren't searched for again with spin–orbit coupling, so its gap with that may be too wide."]}, "run_times": {"relaxation_and_ground_state": ["The learned potential PET-OMat, first guess at the structure, which DFT may not use (4 atoms): 8 s on 4 vCPUs (AMD EPYC).", "Our DFT code, r²SCAN+rVV10 single point (4 atoms, 75 k-points, spin-polarised): 6 s on 4 vCPUs (AMD EPYC).", "Our DFT code, r²SCAN+rVV10 relaxation, 2 runs (4 atoms): 10 s (75 k-points, 5 steps) and 13 s (338 k-points, 4 steps) on 4 vCPUs.", "Our DFT code, r²SCAN+rVV10 single point with band energies, 2 runs (4 atoms, 196 k-points): 6 s (bands at 9 k-points) and 12 s (bands at 99 k-points) on 4 vCPUs (AMD EPYC)."]}}